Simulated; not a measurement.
{"material": "amorphous Al₀.₈Ga₀.₂O₁.₂₉N₀.₁₄ on GaN", "family": "amorphous insulators on GaN and silicon carbide", "design": {"channel": "GaN", "host": "Al", "guest": "Ga", "share": 0.2, "nitrogen": 0.1}, "what": "one cell of amorphous Al₀.₈Ga₀.₂O₁.₂₉N₀.₁₄", "formula": "Al41Ga10N7O66", "method": "Quenched from the melt with the learned potential PET-MAD, which also gave the vibrations, and relaxed with its cell in r²SCAN (our DFT code). The gap with vibrations is from one snapshot, so its difference from the gap at rest is noisy. A gap is at Γ. It passes over one filled level for every 20 anions, and up to as many empty ones that are spread over fewer than ten atoms. The optical permittivity is from r²SCAN in VASP.", "check_against_measurements": {"summary": "Barriers for holes were compared with 18 photoemission values from three groups, mostly of simple oxides on GaN. A change of insulator within one group's values was 0.63 eV off, against 1.03 eV for predicting no change, but among the metal oxides alone it was hardly better than predicting no change. Barriers for electrons failed the same check (1.6 eV off, no better than no change), and oxynitrides, the interface's own dipole and the other properties are unchecked.", "properties": {"barrier for holes": {"bar": "missed, with an error in a change of 0.63 eV, where 0.5 was allowed and predicting no change gives 1.03", "least_change_taken_as_resolved": "0.65 eV"}}, "failed": {"barrier for electrons": "an error in a change of 1.63 eV, against a bar of 0.50 and 1.60 for predicting no change"}}, "known_limit": "Against 12 measured cases on GaN and SiC, ten of this method's conduction edges were within about 0.8 eV, as often high as low. MgO's was about 3 eV too low, and that of an oxide of Al and Ti 1.5 eV too high. So a change in the barrier for electrons between insulators was no better than predicting none.", "caveats": ["By our own rule, a cell is partly crystallised if its cations' strongest Bragg peak is over half a perfect crystal's. Glassy ones have 0.15 to 0.4 of it, and some lie between.", "The hybrid's gaps of these glasses can miss those of real films by about 2 eV either way. Silica's is 9.9 eV against a measured 8.9 (Afanas'ev and Stesmans, 2000), and MgO's barriers on GaN are 2.3 eV for holes and 0.1 for electrons, against a measured 1.2 and 2.8 (Supardan and colleagues, 2019)."], "quench_ps": 13.8, "partly_crystallised": false, "gap_ev": {"r2scan": 3.84, "hse06": 4.843, "dielectric_dependent_pbe0": 6.504, "dielectric_dependent_pbe0_with_vibrations": 6.365}, "cations": {"Al": {"anions_around": 4.439, "median_bond_angstrom": 1.818}, "Ga": {"anions_around": 4.0, "median_bond_angstrom": 1.872}}, "largest_force_left_ev_angstrom": 0.026, "structure_from_learned_potential": {"lattice_angstrom": [[11.502, 0.0, 0.0], [0.0, 11.502, 0.0], [0.0, 0.0, 11.502]], "sites_fractional": [["O", 0.146, 0.946, 0.0409], ["Ga", 0.1043, 0.1322, 0.5499], ["N", 0.2287, 0.5011, 0.4157], ["Al", 0.8827, 0.4182, 0.2875], ["Ga", 0.2978, 0.4357, 0.2686], ["Al", 0.3163, 0.9277, 0.0394], ["Al", 0.0352, 0.563, 0.2055], ["O", 0.0355, 0.4247, 0.2983], ["O", 0.8789, 0.2141, 0.3399], ["O", 0.6147, 0.8904, 0.3044], ["Al", 0.1189, 0.3053, 0.1014], ["Al", 0.5693, 0.7838, 0.6783], ["Ga", 0.1006, 0.4088, 0.4473], ["Al", 0.0933, 0.8057, 0.6164], ["O", 0.7121, 0.1623, 0.0575], ["O", 0.2264, 0.085, 0.8316], ["Al", 0.3473, 0.0988, 0.434], ["O", 0.5158, 0.6499, 0.7205], ["Al", 0.7702, 0.0763, 0.5911], ["O", 0.3869, 0.2558, 0.4962], ["O", 0.4424, 0.4415, 0.3426], ["Al", 0.124, 0.8127, 0.1207], ["Al", 0.7918, 0.1801, 0.1956], ["Ga", 0.7535, 0.7643, 0.9946], ["Al", 0.1786, 0.9483, 0.3619], ["Al", 0.0697, 0.0828, 0.0282], ["Al", 0.1676, 0.6538, 0.4532], ["Ga", 0.3824, 0.5536, 0.4506], ["O", 0.6434, 0.4805, 0.0968], ["O", 0.1082, 0.6464, 0.6095], ["O", 0.2801, 0.7941, 0.1114], ["O", 0.6409, 0.0969, 0.6708], ["Al", 0.024, 0.5411, 0.7031], ["O", 0.2761, 0.3033, 0.7528], ["O", 0.26, 0.8478, 0.6587], ["O", 0.2713, 0.4678, 0.9408], ["O", 0.252, 0.3064, 0.1808], ["Al", 0.3652, 0.3809, 0.8694], ["O", 0.0953, 0.8706, 0.258], ["N", 0.6947, 0.2909, 0.841], ["N", 0.5016, 0.8797, 0.572], ["O", 0.0688, 0.4469, 0.0843], ["Al", 0.1539, 0.5392, 0.9954], ["Al", 0.6631, 0.2477, 0.6944], ["Al", 0.3597, 0.6668, 0.124], ["Al", 0.8184, 0.8621, 0.573], ["O", 0.7027, 0.5035, 0.7222], ["Al", 0.3495, 0.2161, 0.6422], ["O", 0.7084, 0.9172, 0.9815], ["O", 0.034, 0.425, 0.5916], ["O", 0.0572, 0.1731, 0.1674], ["O", 0.8236, 0.3331, 0.1679], ["O", 0.3423, 0.9179, 0.8886], ["O", 0.9029, 0.7458, 0.9734], ["O", 0.0756, 0.5699, 0.8616], ["Al", 0.3785, 0.1114, 0.9001], ["O", 0.547, 0.3291, 0.6373], ["Al", 0.7767, 0.2882, 0.4432], ["Al", 0.5597, 0.931, 0.9441], ["Al", 0.993, 0.7974, 0.374], ["O", 0.088, 0.6637, 0.088], ["O", 0.8561, 0.0341, 0.1762], ["O", 0.5011, 0.5054, 0.5407], ["O", 0.0784, 0.9075, 0.7417], ["O", 0.0538, 0.6545, 0.3386], ["O", 0.6237, 0.284, 0.4117], ["Al", 0.5837, 0.9442, 0.4466], ["O", 0.4651, 0.2052, 0.2272], ["O", 0.2594, 0.1069, 0.5704], ["O", 0.8789, 0.5446, 0.192], ["O", 0.4824, 0.47, 0.8239], ["O", 0.9501, 0.8024, 0.5392], ["O", 0.4792, 0.6855, 0.2214], ["Al", 0.0259, 0.1645, 0.3238], ["O", 0.7192, 0.7607, 0.6437], ["O", 0.5312, 0.0745, 0.9226], ["O", 0.3264, 0.0833, 0.0558], ["Al", 0.551, 0.4828, 0.6839], ["Al", 0.5569, 0.8195, 0.1875], ["O", 0.2569, 0.0945, 0.3027], ["O", 0.0959, 0.2495, 0.4363], ["Al", 0.7863, 0.4154, 0.8299], ["O", 0.6729, 0.676, 0.8774], ["O", 0.272, 0.5533, 0.1628], ["N", 0.0413, 0.172, 0.6982], ["O", 0.1389, 0.8181, 0.462], ["Ga", 0.603, 0.2184, 0.95], ["Al", 0.7721, 0.9597, 0.3071], ["Al", 0.5762, 0.6061, 0.1235], ["O", 0.9013, 0.635, 0.752], ["Al", 0.5039, 0.3582, 0.4754], ["Al", 0.7917, 0.4646, 0.0915], ["Al", 0.348, 0.8383, 0.5345], ["Al", 0.2304, 0.9367, 0.782], ["O", 0.3264, 0.6996, 0.4708], ["N", 0.7996, 0.2354, 0.5923], ["O", 0.8622, 0.8392, 0.3176], ["Al", 0.3287, 0.1687, 0.1849], ["Al", 0.5247, 0.6121, 0.8712], ["O", 0.5584, 0.8807, 0.7975], ["O", 0.3187, 0.9399, 0.4261], ["Al", 0.9375, 0.6185, 0.9052], ["O", 0.5012, 0.0726, 0.4272], ["N", 0.9461, 0.0565, 0.9329], ["O", 0.4317, 0.26, 0.9336], ["Ga", 0.9401, 0.2991, 0.654], ["O", 0.0595, 0.0392, 0.4188], ["Al", 0.5659, 0.1689, 0.3263], ["Ga", 0.9699, 0.0262, 0.7784], ["O", 0.8354, 0.5043, 0.9496], ["O", 0.855, 0.9797, 0.6757], ["O", 0.4191, 0.1163, 0.7352], ["Al", 0.1535, 0.2166, 0.8122], ["O", 0.4818, 0.8899, 0.0726], ["O", 0.9263, 0.4058, 0.7698], ["Al", 0.7518, 0.6467, 0.7411], ["Ga", 0.5166, 0.0015, 0.6925], ["Ga", 0.8124, 0.0369, 0.0163], ["O", 0.1231, 0.2291, 0.9652], ["N", 0.7398, 0.9684, 0.4791], ["O", 0.6928, 0.1037, 0.2872], ["O", 0.4662, 0.6346, 0.01], ["O", 0.6673, 0.7298, 0.1229], ["O", 0.8162, 0.4287, 0.4186]]}, "structure_after_r2scan": {"lattice_angstrom": [[11.573, -0.341, -0.063], [-0.341, 11.653, -0.175], [-0.063, -0.175, 11.062]], "sites_fractional": [["O", 0.145, 0.953, 0.0465], ["Ga", 0.1172, 0.1395, 0.5522], ["N", 0.2286, 0.5049, 0.4072], ["Al", 0.8749, 0.4236, 0.3001], ["Ga", 0.2848, 0.4579, 0.2489], ["Al", 0.3088, 0.936, 0.0462], ["Al", 0.0245, 0.5604, 0.2022], ["O", 0.0265, 0.4236, 0.2983], ["O", 0.8702, 0.2112, 0.3484], ["O", 0.6193, 0.8838, 0.3044], ["Al", 0.108, 0.3048, 0.1053], ["Al", 0.5768, 0.78, 0.6675], ["Ga", 0.1029, 0.4059, 0.4462], ["Al", 0.0973, 0.8039, 0.6222], ["O", 0.7324, 0.1574, 0.0503], ["O", 0.2335, 0.0918, 0.8409], ["Al", 0.3477, 0.096, 0.4327], ["O", 0.514, 0.6453, 0.6964], ["Al", 0.775, 0.0752, 0.6055], ["O", 0.3887, 0.2528, 0.4803], ["O", 0.4353, 0.4668, 0.3105], ["Al", 0.1067, 0.8132, 0.1106], ["Al", 0.7901, 0.1804, 0.2], ["Ga", 0.7499, 0.7636, 0.9888], ["Al", 0.1724, 0.9487, 0.3605], ["Al", 0.0699, 0.0831, 0.0282], ["Al", 0.1696, 0.653, 0.4544], ["Ga", 0.3846, 0.5537, 0.4553], ["O", 0.6292, 0.4784, 0.0987], ["O", 0.1125, 0.6471, 0.6122], ["O", 0.2627, 0.7954, 0.0984], ["O", 0.6529, 0.0893, 0.6981], ["Al", 0.0268, 0.5438, 0.7098], ["O", 0.2967, 0.2953, 0.7462], ["O", 0.266, 0.8501, 0.6599], ["O", 0.2603, 0.4332, 0.9307], ["O", 0.246, 0.3131, 0.1806], ["Al", 0.3774, 0.3728, 0.8698], ["O", 0.0787, 0.8647, 0.2571], ["N", 0.7021, 0.3058, 0.8552], ["N", 0.5041, 0.8777, 0.568], ["O", 0.064, 0.444, 0.0824], ["Al", 0.1629, 0.5228, 0.9904], ["Al", 0.6661, 0.2425, 0.7091], ["Al", 0.3551, 0.6838, 0.1039], ["Al", 0.826, 0.863, 0.5383], ["O", 0.7053, 0.502, 0.7094], ["Al", 0.3866, 0.2213, 0.6406], ["O", 0.6981, 0.9114, 0.9968], ["O", 0.0458, 0.4227, 0.5987], ["O", 0.0466, 0.1738, 0.1712], ["O", 0.8031, 0.3373, 0.1802], ["O", 0.3481, 0.9329, 0.8922], ["O", 0.9016, 0.7669, 0.9761], ["O", 0.0859, 0.5792, 0.8662], ["Al", 0.3876, 0.1099, 0.905], ["O", 0.5355, 0.3016, 0.6625], ["Al", 0.7739, 0.2893, 0.4567], ["Al", 0.5523, 0.9296, 0.949], ["Al", 0.994, 0.7888, 0.3823], ["O", 0.058, 0.6631, 0.0809], ["O", 0.8559, 0.0293, 0.1916], ["O", 0.4945, 0.4712, 0.526], ["O", 0.0891, 0.914, 0.7428], ["O", 0.0519, 0.65, 0.3396], ["O", 0.6247, 0.2885, 0.4096], ["Al", 0.5823, 0.9479, 0.4451], ["O", 0.4577, 0.2366, 0.2579], ["O", 0.2673, 0.1064, 0.5724], ["O", 0.8691, 0.5452, 0.2051], ["O", 0.4849, 0.4714, 0.8174], ["O", 0.9553, 0.7927, 0.5488], ["O", 0.4671, 0.6866, 0.2148], ["Al", 0.0119, 0.1563, 0.3285], ["O", 0.7246, 0.7603, 0.6266], ["O", 0.5379, 0.074, 0.9318], ["O", 0.3391, 0.0886, 0.0682], ["Al", 0.5539, 0.4591, 0.6731], ["Al", 0.5575, 0.8134, 0.1829], ["O", 0.2549, 0.0938, 0.3001], ["O", 0.0954, 0.2486, 0.4343], ["Al", 0.7913, 0.4319, 0.8311], ["O", 0.6754, 0.6768, 0.8617], ["O", 0.2599, 0.5653, 0.1293], ["N", 0.0496, 0.1764, 0.7031], ["O", 0.1424, 0.816, 0.4625], ["Ga", 0.6145, 0.2186, 0.9572], ["Al", 0.7694, 0.9612, 0.3123], ["Al", 0.5604, 0.5997, 0.1193], ["O", 0.9074, 0.6349, 0.7616], ["Al", 0.4849, 0.3527, 0.4044], ["Al", 0.7767, 0.4662, 0.0981], ["Al", 0.3485, 0.8404, 0.5294], ["Al", 0.241, 0.951, 0.7764], ["O", 0.3299, 0.6976, 0.4707], ["N", 0.8006, 0.2346, 0.6066], ["O", 0.8546, 0.8426, 0.3616], ["Al", 0.325, 0.1842, 0.1927], ["Al", 0.5255, 0.6169, 0.8512], ["O", 0.5576, 0.8709, 0.7997], ["O", 0.3167, 0.9376, 0.4167], ["Al", 0.9538, 0.6343, 0.9301], ["O", 0.4998, 0.0692, 0.4255], ["N", 0.9457, 0.0457, 0.9341], ["O", 0.4442, 0.2596, 0.9398], ["Ga", 0.949, 0.2983, 0.6659], ["O", 0.0578, 0.0374, 0.4211], ["Al", 0.5663, 0.1656, 0.3272], ["Ga", 0.9794, 0.0247, 0.7747], ["O", 0.8369, 0.52, 0.9621], ["O", 0.8686, 0.9779, 0.6623], ["O", 0.4223, 0.1016, 0.7334], ["Al", 0.1704, 0.2209, 0.8144], ["O", 0.4727, 0.8841, 0.0787], ["O", 0.9303, 0.4144, 0.7763], ["Al", 0.7625, 0.6486, 0.7244], ["Ga", 0.5219, 0.9935, 0.699], ["Ga", 0.815, 0.0264, 0.0195], ["O", 0.1216, 0.2253, 0.9683], ["N", 0.7347, 0.9832, 0.4785], ["O", 0.6778, 0.0984, 0.2703], ["O", 0.4605, 0.6376, 0.9934], ["O", 0.6606, 0.721, 0.1191], ["O", 0.8226, 0.4286, 0.4415]]}, "run_times": ["r²SCAN and HSE06 on the channel's crystal in our DFT code (4 atoms): 11 s on 16 vCPUs (Intel Xeon).", "melt, quench and vibrations of the glass with PET-MAD, 6 runs (124 atoms): 2,200 to 2,322 s each on 4 vCPUs (AMD EPYC).", "r²SCAN relaxation of the glass in our DFT code, 6 runs (124 atoms): 117 to 654 s each on 16 vCPUs (AMD EPYC, Intel Xeon).", "levels of the glass in our DFT code, once with HSE06 and twice with dielectric-dependent PBE0, 6 runs (124 atoms): 199 to 460 s each on 16 vCPUs (AMD EPYC, Intel Xeon).", "melt and quench of the insulator on the channel with PET-MAD, 10 runs (310 atoms): 1,285 to 2,459 s each on 16 vCPUs (AMD EPYC).", "r²SCAN relaxation of the stack in our DFT code, 10 runs (400 atoms): 300 to 964 s each on 16 vCPUs (AMD EPYC, Intel Xeon)."]}